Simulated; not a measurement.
{"title": "On SnF₄(001), one Sn atom takes 1 CH₃CN", "sort": "ligand addition", "process": "A model of a step in thermal atomic layer etching. Materials and reagents are varied systematically, so this pair needn't be a known or workable etch.", "surface": "SnF₄(001). The reacting atom is one of the top Sn atoms, chosen for its low coordination. It starts with 6 F as neighbours, of which 2 F are terminal.", "notation": "Each energy is that of its equation's right side less the left, so it's negative where energy is released. What isn't in square brackets is a gas.", "series": [{"series": "On fluorides and fluorinated surfaces, a metal atom takes 1 CH₃CN", "what_changes": "the surface", "here": "SnF₄(001)"}, {"series": "On SnF₄(001), one Sn atom takes 1 of a neutral base", "what_changes": "the ligand", "here": "CH₃CN"}, {"series": "On SnF₄(001), one Sn atom takes one CH₃CN after another", "what_changes": "their number", "here": 1}], "method": {"slab": "The slab was cut from the crystal, at r²SCAN+rVV10's lattice, as a stoichiometric and nonpolar one whose ending the learned potential PET-MAD chose. Both its sides were relaxed in r²SCAN+rVV10 before its lowest atoms were held. For this record DFT relaxed all but the 40 held atoms of the slab's 150 (Sn₃₀F₁₂₀), in a periodic cell of 12.84 by 12.84 Å at 90° (1.65 nm²) that is 30 Å high.", "dft": "Plane-wave PAW DFT in our DFT code, with a cutoff of 570 eV (around which the plane waves fade out), the Γ point alone, Gaussian smearing of 0.02 eV and a dipole correction. Each gas is one molecule in a box, at the same cutoff. Structures were converged on r²SCAN+rVV10's own forces, to 0.03 eV/Å unless a doubt says otherwise, by our optimiser, in which a learned potential only chooses the next point. Each energy is then a single point with a search for lower electronic states, magnetic ones included. The values in HSE06-D3(BJ), rev-vdW-DF2, RPBE and ωB97M-V are such single points on r²SCAN+rVV10's structures, and not those methods' own minima or saddles. RPBE has no dispersion term, so can put a state that dispersion binds, as it does a large adsorbed molecule, far too high.", "search": "Each changed surface was searched with the potential PET-MAD-S 1.6, learned from r²SCAN without spin, with D3(BJ) added, in 144 to 480 relaxations from random starts, short hot dynamics, ligands placed anew and hops of anions. Only forms in which every ligand is whole and bonded to the reacting atom, and no other metal atom has moved by over 1.6 Å, were counted. Those counts include a deeper search, from new starts and with more moves of anions, for the surface without its Sn atom and 4 F. The vacancy was also searched without the limit on moves, which gained 0.1 eV at most. Molecules' shapes and spins were searched with the learned potential OrbMol-v2. DFT relaxed the lowest one or few of each, and its own lowest is given. A lower form may exist.", "crystal": "The bulk crystal is SnF₄ in the space group I4/mmm, relaxed in r²SCAN+rVV10, with a 6×6×7 mesh of k-points."}, "known_errors": ["This sort of step hasn't been checked against measurements on surfaces.", "A search with twice the effort and another seed led DFT to a form of one of the changed surfaces over 0.1 eV lower in 11 of 46 repeated cases (by up to 1.33 eV). Those repeats were made without any deeper search. On halides, slabs with 1.5 to 2.1 times the atoms changed 12 cases' energies by 0.076 eV on average (2.1% of their mean size), and by at most 0.22. VASP, on the same structures and where it found the same total moments, changed 26 cases' energies by 0.035 eV on average (1.3% of their mean size), and by at most 0.18. A finer k-mesh changed 24 cases' energies by 0.007 eV on average (0.2% of their mean size), and by at most 0.08.", "With two or more ligands on the atom, one search alone can miss a far lower form. ", "Molecules and crystals passed our check of the changes between like cases, against measured or tabulated enthalpies, which include the vibrations that these energies lack. r²SCAN+rVV10's mean errors, with their shares of the enthalpies' mean size, were 0.17 eV (5%) for 19 sublimations of halides, 0.10 eV (9%) for 13 gaseous dimers and adducts, 0.31 eV (33%) for 9 gas reactions that each exchange two to four F for Cl (half of it from InF₃ alone) and 0.33 eV (35%) for 4 reactions that form gaseous acetylacetonates. In the first two groups its values mostly lie above the enthalpies. On r²SCAN+rVV10's structures the four shares were 4, 8, 50 and 52% in HSE06-D3(BJ); 11, 10, 39 and 46% in rev-vdW-DF2; 43, 42, 41 and 53% in RPBE; 4, 5, 35 and 24% in ωB97M-V.", "Energies are electronic ones, extrapolated to no smearing, with no zero-point, thermal or entropy terms and no spin–orbit coupling. They hold for this slab and coverage, and the slab's size wasn't varied for this case.", "These are differences between minima. No barrier was calculated, nor any decomposition of the ligands, and each gas is the one written molecule, though some would condense or form larger ones."], "values": [{"quantity": "energy to take up the last ligand", "definition": "[the starting surface] + CH₃CN → [the surface with 1 CH₃CN on its Sn atom]", "eV": {"r²SCAN+rVV10": -1.05, "HSE06-D3(BJ)": -0.81, "rev-vdW-DF2": -1.14, "RPBE": -0.7, "ωB97M-V": -0.97}, "agreement": "The 4 methods with dispersion agree on the sign, and span 0.33 eV, or 31% of r²SCAN+rVV10's value. RPBE, without dispersion, has the same sign as r²SCAN+rVV10."}, {"quantity": "energy for the atom to leave with its ligands", "definition": "[the surface with 1 CH₃CN on its Sn atom] → [the surface without its Sn atom and 4 F] + SnF₄(CH₃CN)", "eV": {"r²SCAN+rVV10": 4.74, "HSE06-D3(BJ)": 4.07, "rev-vdW-DF2": 3.7, "RPBE": 1.7, "ωB97M-V": 4.47}, "agreement": "The 4 methods with dispersion agree on the sign, and span 1.04 eV, or 22% of r²SCAN+rVV10's value. RPBE, without dispersion, has the same sign as r²SCAN+rVV10."}, {"quantity": "energy for the atom to leave as its plain halide", "definition": "[the starting surface] → [the surface without its Sn atom and 4 F] + SnF₄", "eV": {"r²SCAN+rVV10": 4.56, "HSE06-D3(BJ)": 4.04, "rev-vdW-DF2": 3.28, "RPBE": 1.47, "ωB97M-V": 4.3}, "agreement": "The 4 methods with dispersion agree on the sign, and span 1.28 eV, or 28% of r²SCAN+rVV10's value. RPBE, without dispersion, has the same sign as r²SCAN+rVV10."}, {"quantity": "energy of the whole removal from this site", "definition": "[the starting surface] + CH₃CN → [the surface without its Sn atom and 4 F] + SnF₄(CH₃CN)", "eV": {"r²SCAN+rVV10": 3.69, "HSE06-D3(BJ)": 3.26, "rev-vdW-DF2": 2.56, "RPBE": 1.0, "ωB97M-V": 3.5}, "agreement": "The 4 methods with dispersion agree on the sign, and span 1.13 eV, or 31% of r²SCAN+rVV10's value. RPBE, without dispersion, has the same sign as r²SCAN+rVV10."}, {"quantity": "energy of the whole removal from the bulk crystal", "definition": "[one Sn atom's share of the bulk crystal] + CH₃CN → SnF₄(CH₃CN)", "eV": {"r²SCAN+rVV10": 1.26, "HSE06-D3(BJ)": 0.96, "rev-vdW-DF2": 0.75, "RPBE": -0.17, "ωB97M-V": 1.16}, "agreement": "The 4 methods with dispersion agree on the sign, and span 0.51 eV, or 40% of r²SCAN+rVV10's value. RPBE, without dispersion, has the opposite sign to r²SCAN+rVV10."}], "states": {"about": "All of these are r²SCAN+rVV10's, unless a key names another method. An atom's number is its place in the cell, and a bonded neighbour is any atom within about 1.3 times the sum of the covalent radii. A slab's gap and edges are those of the whole thin slab at its k-points, surface states and underside included, so they aren't the material's own. Where a molecule has no bound empty level, its LUMO is a state of its box. The dipole is the whole cell's, and is positive where its positive end is on top. Numbers differ from state to state. Positions are those of the reacting atom, its ligands and their bonded neighbours, or of the atoms around a vacancy, with the vacuum along +z.", "each": [{"state": "the starting surface", "formula": "Sn₃₀F₁₂₀", "bonded_neighbours_Å": {"Sn13": "F79 1.87, F80 1.89, F78 2.03, F83 2.03, F117 2.03, F92 2.03"}, "bonds_that_tie_it_to_the_surface_Å": {"Sn13": [2.03, 2.03, 2.03, 2.03]}, "bader_charges_e": {"Sn13": 2.87}, "gap_eV": {"r²SCAN+rVV10": 4.47, "HSE06-D3(BJ)": 5.94}, "band_edges_from_the_vacuum_eV": {"r²SCAN+rVV10": {"highest_filled": -11.32, "lowest_empty": -6.85}, "HSE06-D3(BJ)": {"highest_filled": -12.55, "lowest_empty": -6.61}}, "dipole_e_Å": 0.0, "positions_Å": "Sn13 6.42 0.00 15.54; F78 7.06 1.93 15.56; F79 6.42 0.00 17.41; F80 6.42 0.00 13.65; F83 8.35 -0.64 15.56; F92 5.78 -1.93 15.56; F117 4.49 0.64 15.56"}, {"state": "the surface with 1 CH₃CN on its Sn atom", "formula": "Sn₃₀C₂H₃NF₁₂₀", "other_starts_relaxed_by_dft_lie_higher_by_eV": [0.04, 0.05, 0.07], "bonded_neighbours_Å": {"Sn13": "F80 1.89, F78 2.07, F79 2.07, F117 2.08, F83 2.10, F92 2.16, N151 2.11"}, "bonds_that_tie_it_to_the_surface_Å": {"Sn13": [2.07, 2.07, 2.08, 2.1, 2.16]}, "ligands'_bonds_to_metal_atoms_Å": ["CH₃CN: N151–Sn13 2.11"], "rise_from_its_starting_place_Å": 0.05, "bader_charges_e": {"Sn13": 2.84, "N151": -1.41, "sum over the ligands": 0.2}, "gap_eV": {"r²SCAN+rVV10": 4.45, "HSE06-D3(BJ)": 5.91}, "band_edges_from_the_vacuum_eV": {"r²SCAN+rVV10": {"highest_filled": -9.92, "lowest_empty": -5.47}, "HSE06-D3(BJ)": {"highest_filled": -11.14, "lowest_empty": -5.23}}, "dipole_e_Å": 1.27, "positions_Å": "Sn13 6.50 0.30 15.59; F78 5.96 2.26 15.97; F79 8.14 1.52 15.93; F80 6.44 0.29 13.71; F83 8.21 -0.91 15.45; F92 5.82 -1.75 15.47; F117 4.42 0.36 15.72; N151 6.63 -0.30 17.61; C152 7.02 -1.13 18.31; C153 7.51 -2.16 19.16; H154 6.66 -2.69 19.60; H155 8.09 -2.86 18.55; H156 8.15 -1.74 19.93"}, {"state": "CH₃CN", "formula": "C₂H₃N", "bader_charges_e": {"N1": -1.26}}, {"state": "the surface without its Sn atom and 4 F", "formula": "Sn₂₉F₁₁₆", "other_starts_relaxed_by_dft_lie_higher_by_eV": [0.0, 0.07, 0.16], "bonded_neighbours_Å": {"F82": "Sn4 1.90", "F78": "Sn21 1.90", "F77": "Sn10 1.86", "F79": "Sn20 1.90", "Sn21": "F113 1.88, F78 1.90, F114 1.92, F123 2.08, F112 2.10, F143 2.13", "Sn15": "F92 1.86, F93 1.88, F102 2.00, F124 2.01, F91 2.04", "Sn10": "F77 1.86, F70 1.88, F67 2.00, F68 2.01, F69 2.04", "Sn20": "F105 1.89, F79 1.90, F111 2.02, F75 2.03, F99 2.04, F110 2.04"}, "gap_eV": {"r²SCAN+rVV10": 3.42, "HSE06-D3(BJ)": 4.88}, "dipole_e_Å": 0.05, "positions_Å": "Sn10 7.72 16.62 15.20; Sn15 5.11 9.08 15.18; Sn20 5.14 15.41 11.73; Sn21 2.71 14.12 15.61; F77 7.22 15.30 16.40; F78 4.50 13.52 15.63; F79 5.30 15.49 13.62; F82 8.34 12.18 15.63"}, {"state": "SnF₄(CH₃CN)", "formula": "SnC₂H₃NF₄", "bonded_neighbours_Å": {"Sn1": "F4 1.90, F5 1.90, F2 1.90, F3 1.90, N6 2.29"}, "bader_charges_e": {"Sn1": 2.74, "F2": -0.71, "F3": -0.71, "F4": -0.71, "F5": -0.71, "N6": -1.35}, "homo_lumo_gap_eV": {"r²SCAN+rVV10": 6.52, "HSE06-D3(BJ)": 8.01}, "positions_Å": "Sn1 7.49 7.59 7.63; F2 8.67 6.51 6.60; F3 6.07 6.34 7.82; F4 7.89 7.84 9.47; F5 6.53 8.97 6.74; N6 9.20 9.09 7.40; C7 10.06 9.84 7.27; C8 11.14 10.78 7.10; H9 11.94 10.32 6.52; H10 10.77 11.66 6.58; H11 11.52 11.07 8.08"}, {"state": "SnF₄", "formula": "SnF₄", "bonded_neighbours_Å": {"Sn1": "F5 1.88, F4 1.88, F2 1.88, F3 1.88"}, "bader_charges_e": {"Sn1": 2.72, "F5": -0.68}}]}, "run_times": ["r²SCAN+rVV10 relaxation in our DFT code, with the learned potential PET-MAD choosing the steps, 14 runs (145 to 156 atoms): 55 to 202 s each on 16 vCPUs (AMD EPYC, Intel Xeon).", "r²SCAN+rVV10 single point in our DFT code, with a search for lower electronic states, 14 runs (145 to 156 atoms): 74 to 207 s each on 16 vCPUs (AMD EPYC, AMD EPYC 9755, Intel Xeon, Intel Xeon 6975P-C).", "search for low forms with the learned potential PET-MAD and D3(BJ), 5 runs (145 to 156 atoms): 1,946 to 8,498 s each on 16 vCPUs (AMD EPYC, Intel Xeon).", "search for low forms with the learned potential PET-MAD and D3(BJ) (150 atoms): 3,029 s on 32 vCPUs (AMD EPYC).", "rev-vdW-DF2 single point in our DFT code, with a search for lower electronic states, 4 runs (145 to 156 atoms): 54 to 208 s each on 16 vCPUs (AMD EPYC, Intel Xeon).", "RPBE single point in our DFT code, with a search for lower electronic states, 4 runs (145 to 156 atoms): 41 to 105 s each on 16 vCPUs (AMD EPYC, Intel Xeon).", "HSE06-D3(BJ) single point in our DFT code, with a search for lower electronic states, 2 runs (145 to 150 atoms): 19 to 20 s each on one H200.", "ωB97M-V single point in our DFT code, with a search for lower electronic states, 2 runs (145 to 150 atoms): 34 to 40 s each on one H200.", "HSE06-D3(BJ) single point in our DFT code, with a search for lower electronic states (156 atoms): 35 s on one H100.", "ωB97M-V single point in our DFT code, with a search for lower electronic states (156 atoms): 52 s on one H100.", "search for a molecule's low forms with the learned potential OrbMol-v2, 3 runs (5 to 11 atoms): 13 to 19 s each on 8 vCPUs (AMD EPYC, Intel Xeon).", "r²SCAN+rVV10 relaxation of a molecule in our DFT code, with the learned potential OrbMol-v2 choosing the steps, 3 runs (5 to 11 atoms): 15 to 26 s each on 16 vCPUs (AMD EPYC).", "r²SCAN+rVV10 single point of a molecule in our DFT code, with a search for lower electronic states, 3 runs (5 to 11 atoms): 35 to 96 s each on 8 vCPUs (AMD EPYC, AMD EPYC 9755, Intel Xeon).", "rev-vdW-DF2 single point of a molecule in our DFT code, with a search for lower electronic states, 3 runs (5 to 11 atoms): 20 to 36 s each on 8 vCPUs (AMD EPYC).", "RPBE single point of a molecule in our DFT code, with a search for lower electronic states, 3 runs (5 to 11 atoms): 10 to 36 s each on 8 vCPUs (AMD EPYC, AMD EPYC 9755).", "HSE06-D3(BJ) single point of a molecule in our DFT code, with a search for lower electronic states (6 atoms): 26 s on 8 vCPUs (AMD EPYC).", "a run of our DFT code that needed more memory (6 atoms): 226 s on 8 vCPUs (Intel Xeon).", "ωB97M-V single point of a molecule in our DFT code, with a search for lower electronic states (6 atoms): 77 s on 16 vCPUs (AMD EPYC).", "HSE06-D3(BJ) single point of a molecule in our DFT code, with a search for lower electronic states (11 atoms): 11 s on one H100.", "ωB97M-V single point of a molecule in our DFT code, with a search for lower electronic states (11 atoms): 18 s on one H100.", "HSE06-D3(BJ) single point of a molecule in our DFT code, with a search for lower electronic states (5 atoms): 10 s on one H200.", "ωB97M-V single point of a molecule in our DFT code, with a search for lower electronic states (5 atoms): 13 s on one H200.", "HSE06-D3(BJ) single point in our DFT code, with a search for lower electronic states (145 atoms): 587 s on 16 vCPUs (Intel Xeon 6975P-C).", "ωB97M-V single point in our DFT code, with a search for lower electronic states (145 atoms): 1,337 s on 16 vCPUs (AMD EPYC).", "r²SCAN+rVV10 single point of the bulk crystal in our DFT code, with a search for lower electronic states (5 atoms): 7 s on 16 vCPUs (AMD EPYC).", "rev-vdW-DF2 single point of the bulk crystal in our DFT code, with a search for lower electronic states (5 atoms): 5 s on 16 vCPUs (AMD EPYC).", "RPBE single point of the bulk crystal in our DFT code, with a search for lower electronic states (5 atoms): 6 s on 16 vCPUs (AMD EPYC).", "HSE06-D3(BJ) single point of the bulk crystal in our DFT code, with a search for lower electronic states (5 atoms): 16 s on one H200.", "ωB97M-V single point of the bulk crystal in our DFT code, with a search for lower electronic states (5 atoms): 18 s on one H100."]}